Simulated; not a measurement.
{"formula": "Sc2TiAl9", "space_group": "P4/mmm", "property": "optical response and colour of a metal", "method": {"name": "r²SCAN", "program": "dft", "known_error": "In our tests on 21 metals, its reflectance near 633 nm missed the measured one by 4 percentage points in the median, but by 19 to 28 in copper, TiN and AuAl₂, and in an earlier test by 38 in VN."}, "notes": ["The spectrum is that of independent particles, without local fields or spin–orbit coupling. The free electrons' damping isn't calculated, but taken as 0.1 eV. The transitions between bands are smeared by 0.1 eV, and their lifetimes, which would smooth peaks and dips, are left out.", "A reflectance is a flat surface's at normal incidence, and the colour is that of its mirror reflection in daylight. They and ε are means over polarisations. The film is free-standing and has that mean ε, and the sunlight is AM1.5G. The sphere is far smaller than the wavelength, and a value for a range is a mean over photon energy.", "The lowest plasmon is taken as the first energy at which ε₁ rises through zero with an ε₂ under 2, or under 5 if that zero is sharp. The strongest peak of energy loss can lie far higher. Over 8 eV ε₁ often grazes zero, so the plasmon can be many eV wide, and another zero could have counted. Its energy hasn't been tested against measurement."], "structure": {"cell": {"a": 4.046, "c": 12.1}, "sites": [["Sc", "2g", 0, 0, 0.3303], ["Ti", "1a", 0, 0, 0], ["Al", "1c", 0.5, 0.5, 0], ["Al", "2e", 0, 0.5, 0.5], ["Al", "2h", 0.5, 0.5, 0.3305], ["Al", "4i", 0, 0.5, 0.1609]], "relaxed_in": "r²SCAN", "starting_structure": "a calculated one from the Alexandria database"}, "values": {"unscreened_plasma_energy_of_free_electrons_eV": 5.12, "least_unscreened_plasma_energy_over_polarisations_eV": 5.06, "polarisation_of_plasmon_and_onset": "none, as they are those of the mean ε", "lowest_plasmon_eV": 15.91, "interband_onset_eV": null, "reflectance_percent": {"450 nm": 57, "550 nm": 58, "633 nm": 56, "650 nm": 54}, "permittivity_at_633_nm": {"ε1": 8.2, "ε2": 28}, "interband_ε2": {"0.5 eV": 44, "0.75 eV": 29, "1 eV": 21, "1.25 eV": 19, "1.5 eV": 19, "2 eV": 29, "3 eV": 20, "5 eV": 13}, "colour_CIELAB": {"L*": 80, "a*": -1, "b*": 1, "C*": 2}, "sunlight_absorbed_by_an_opaque_piece_percent": 41, "daylight_through_a_10_nm_film_percent": 16, "width_of_hyperbolic_range_eV": 0.0, "absorption_of_a_small_sphere_in_water_um2_per_um3": {"400 to 700 nm": 11, "700 to 1350 nm": 6.0}, "mean_interband_ε2_from_800_to_2500_nm": 25}, "ground_state": {"method": "r²SCAN", "program": "dft", "energy_above_hull_meV_per_atom": 12, "magnetic_order": "none"}, "notes_on_the_results": {"notes": ["The mean ε₁ first rises through zero at 1.31 eV, but with an ε₂ of 20 that is too damped to count as a plasmon. The lowest zero that is sharp, or has little loss, is the plasmon at 15.91 eV.", "Up to 8 eV, the mean ε₂ of the transitions between bands has a local peak of 29 at 2.1 eV. It is already over 1 at 0.3 eV, the lowest energy that is looked at, so no onset is given. A clear window, in which it stays under 1 just above the plasmon, is looked for only where the plasmon lies under 5 eV.", "The absorption of a small sphere of it in water has no strong, clear peak between 0.5 and 5 eV, but rises to 39 μm² per μm³ by 5 eV. The sphere's plasmon needs ε₁ near −3.5 and a small ε₂.", "From 1.28 eV to 1.40 eV, ε₁ is negative for one polarisation and positive for another. But to count as hyperbolic it has to be larger in size than ε₂ in both, and no such range is 0.05 eV wide. Within that stretch it comes nearest at 1.33 eV, where ε is 1.9 + 19i across c and −1.8 + 19i along c."]}, "run_times": {"this_property": ["r²SCAN single point with independent-particle optics (12 atoms, 288 k-points, 108 bands, k·p interpolation between the k-points): 66 s on 4 vCPUs (AMD EPYC)."]}}